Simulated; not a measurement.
{"formula": "CuAuIn2S4", "space_group": "Fmm2", "property": "point defect", "of": {"defect": "In on Cu's site"}, "method": {"name": "HSE06 supercell at one k-point, with the atoms held where r²SCAN left them after a search in PBEsol, and corrected for its size", "program": "VASP 6.6.1, with our DFT code for the band gap and the permittivities, our DFT code for the step to the valence-band top, and pydefect 0.10.1 for the correction", "known_error": "This sort of defect wasn't checked systematically, but donors' levels deeper than 0.1 eV were 0.3 eV from measured ones on average, and anion vacancies' 0.5 eV. Any check of this hybrid's levels against measurement, here or in the notes, used r²SCAN's step from the supercell's highest filled level to the valence-band top. None was repeated with the hybrid's own step, which is used here. That step is calculated in our DFT code, and is taken to be the same in VASP."}, "notes": ["Charges from +2 to 0 were calculated, in a supercell of 48 atoms whose images lie 10.6 Å apart. There, at one mean-value k-point, away from Γ, VASP relaxed twelve defect structures with PBEsol, and then, with r²SCAN, the best at each charge that the defect held. A relaxation stops, often at its first step in the second functional, once it is predicted to gain under 4 meV more in the first or 8 meV in the second, and that gain is counted. One that runs out of steps may have up to 50 meV left. The size correction (after Kumagai and Oba) uses a static permittivity of 10.2 to 12.8 by axis.", "Only the nearest neighbours are listed, so longer bonds may be left out.", "A shallow level's depth isn't the hybrid's own, since the model takes its mass and permittivity from the study in r²SCAN.", "The remaining notes are on the crystal's structure and ground state.", "r²SCAN puts Cu's and Ag's filled d levels too high, so such a compound's gap is typically 0.6 to 1.1 eV too narrow, and can close."], "caution": "Some of these results are doubtful; see the notes after them.", "values": {"host_band_gap_eV": 1.75, "stable_charges": [2, 1, 0], "further_charges_may_be_stable": true, "transition_levels": [{"charges": "+2/+1", "above_valence_band_eV": 1.65, "below_conduction_band_eV": 0.1, "kind": "shallow donor"}, {"charges": "+1/0", "above_valence_band_eV": 1.73, "below_conduction_band_eV": 0.02, "kind": "shallow donor"}]}, "structure": {"cell": {"a": 7.994, "b": 7.987, "c": 11.441}, "sites": [["Cu", "4a", 0, 0, 0], ["Au", "4a", 0, 0, 0.4008], ["In", "8b", 0.25, 0.25, 0.2263], ["S", "8c", 0, 0.2469, 0.0972], ["S", "8d", 0.2151, 0, 0.8612]], "relaxed_in": "r²SCAN", "starting_structure": "a calculated one from the Alexandria database"}, "ground_state": {"method": "r²SCAN", "program": "our DFT code", "energy_above_hull_meV_per_atom": 51, "magnetic_order": "none"}, "notes_on_the_results": {"notes": ["VASP then ran HSE06 on three of the defect's structures and on the perfect cell, with the atoms held. Those are the states that were stable in r²SCAN or might become so, and the hybrid hasn't tested any other charge. The valence-band top is the perfect cell's highest level, moved by HSE06's own step from its k-point to the true top, and the gap of 1.8 eV is HSE06's by our DFT code. These values leave out spin–orbit coupling, which hardly changes the ground state's gap. The step from the perfect cell's highest filled level to the valence-band top is 0.11 eV, by two HSE06 runs in our DFT code on r²SCAN's structures: the perfect supercell at its one k-point, and the crystal's own cell on a k-mesh. Having only one k-point shifts that level, usually downwards through the exact exchange, and counting the step from it cancels that error.", "As the Fermi level rises through the gap, the defect's charge goes from +2 to +1, then 0. (+2/+1) is shallow: no deeper state of its electron was found, and a hydrogen-like model with a calculated band mass of 0.24 free-electron masses binds it by roughly 0.096 eV. (+1/0) is shallow: no deeper state of its electron was found, and a hydrogen-like model with a calculated band mass of 0.24 free-electron masses binds it by roughly 0.024 eV. No negative state was found to be stable in the gap.", "Counting from the valence-band top, the study from r²SCAN's energies, in the same gap, has (+2/+1) shallow, about 0.096 eV from the conduction-band bottom by a hydrogen-like model; (+1/0) at 1.70 eV.", "At a charge of +2, it has 4 S at 2.49 Å, where Cu had 4 S at 2.26 to 2.34 Å, and 2 Au atoms have moved 1.7 Å off their sites.", "No run was made at a negative charge, since the search stops where PBEsol shows no level of the defect's own for more electrons, so such a state isn't ruled out."]}, "run_times": {"this_property": ["Our DFT code, r²SCAN single point (8 atoms, 4×4×4 k-mesh): 11 s on 4 vCPUs (Intel Xeon).", "Our DFT code, HSE06 single point with band energies (8 atoms, 75 k-points, bands at 1 k-point): 56 s on 16 vCPUs (Intel Xeon).", "Our DFT code, r²SCAN single point with band energies (8 atoms, 5×5×5 k-mesh, bands at 4 k-points): 10 s on 4 vCPUs (Intel Xeon).", "Our DFT code, r²SCAN DFPT Γ-point phonons, permittivity and Born charges with their ground state (8 atoms, 128 k-points, 432-point k-mesh for the density and further k-points of its own for the field's response): 2.1 min on 16 vCPUs (Intel Xeon).", "pydefect, finite-size charge corrections, 14 runs: 2 to 3 s each on 4 vCPUs (AMD EPYC), summing to 40 s.", "Our DFT code, HSE06 single point of the perfect supercell for the step to the valence-band top (48 atoms, 1 k-point): 14 s on 16 vCPUs (Intel Xeon).", "Our DFT code, HSE06 single point with band edges for the step to the valence-band top (8 atoms, 125 k-points): 16 s on 16 vCPUs (Intel Xeon).", "Its runs, timed or not, include those on the perfect crystal, and the semilocal search for the defect's structures."]}}